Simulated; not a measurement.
{"formula": "Li5GeP3", "space_group": "P2_1/c", "property": "spin–orbit splittings at the band edges", "method": {"name": "r²SCAN with spin–orbit coupling", "program": "dft", "known_error": "In our tests on 11 semiconductors with no atom heavier than tellurium, r²SCAN's split-off energies were typically 5% under the measured ones (in Carrier and Wei, arXiv:cond-mat/0403409), while its gaps are usually too narrow, and its spin splittings have had only one test against measurement (Sakano et al., arXiv:1205.3005)."}, "notes": ["The bands, and so the gap, were made self-consistent with spin–orbit coupling, with no atom moved.", "The crystal has an inversion, which with time reversal keeps every level twofold, so no band's spins are split.", "Coordinates of k are in the reciprocal axes of the conventional cell.", "The remaining notes are on the crystal's structure and ground state.", "The gap in r²SCAN is typically 20 to 30% too narrow, by our tests."], "structure": {"cell": {"a": 7.312, "b": 6.67, "c": 13.767, "beta": 121.37}, "sites": [["Li", "4e", 0.0072, 0.1618, 0.0817], ["Li", "4e", 0.1109, 0.5157, 0.2654], ["Li", "4e", 0.244, 0.5453, 0.0924], ["Li", "4e", 0.3102, 0.6147, 0.7447], ["Li", "4e", 0.4125, 0.0758, 0.1034], ["Ge", "4e", 0.3372, 0.1561, 0.4083], ["P", "4e", 0.0493, 0.2176, 0.9137], ["P", "4e", 0.3246, 0.7005, 0.9253], ["P", "4e", 0.3631, 0.2326, 0.7572]], "relaxed_in": "r²SCAN", "starting_structure": "a guess, made by putting other elements into another crystal's structure, and relaxing or resizing it with learned potentials"}, "values": {"r²SCAN_gap_without_the_coupling_eV": 1.16, "r²SCAN_gap_with_the_coupling_eV": 1.16, "valence_top_at": "Γ", "conduction_bottom_at": "near k = (0.37, 0.42, −0.38)", "valence_spin_splitting_meV": 0, "valence_spin_splitting_coefficient_α_eV_Å": 0, "conduction_spin_splitting_meV": 0, "conduction_spin_splitting_coefficient_α_eV_Å": 0}, "ground_state": {"method": "r²SCAN", "program": "dft", "energy_above_hull_meV_per_atom": 19, "magnetic_order": "none"}, "notes_on_the_results": {"notes": ["Without the coupling, neither edge is a threefold level that lies clear of the other bands, so no split-off energy is given.", "The remaining notes are on the crystal's structure and ground state.", "The crystal lies 19 meV per atom above another structure of this formula, one from our own calculations in space group C2/m."]}, "run_times": {"this_property": ["r²SCAN+SOC single point with band energies (36 atoms, 18 k-points, with a search for the band edges over many further k-points): 14 s on 16 vCPUs (Intel Xeon)."]}}